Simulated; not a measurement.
{"formula": "Cd2B2O5", "space_group": "P-1", "property": "point defect", "of": {"defect": "interstitial H"}, "method": {"name": "HSE06 supercell at one k-point, with the atoms held where r²SCAN left them after a search in PBEsol, and corrected for its size", "program": "VASP 6.6.1, with our DFT code for the band gap and the permittivities, and pydefect 0.10.1 for the correction", "known_error": "Hydrogen's levels were 0.09 eV from measured ones on average in eight semiconductors, though in wide gaps it came out deep where a shallow state is also seen."}, "notes": ["Charges from +1 to −1 were calculated, in a supercell of 90 atoms whose images lie 9.5 Å apart. There, at one mean-value k-point, away from Γ, VASP relaxed ten defect structures with PBEsol, and then, with r²SCAN, the best at each charge that the defect held. A relaxation stops, often at its first step in the second functional, once it is predicted to gain under 4 meV more in the first or 8 meV in the second, and that gain is counted. One that runs out of steps may have up to 50 meV left. The size correction (after Kumagai and Oba) uses a static permittivity of 7.3 to 11.0 by axis.", "Only its likeliest places were calculated, so a lower one may have been missed. Only the nearest neighbours are listed, so longer bonds may be left out.", "The remaining notes are on the crystal's structure and ground state.", "The gap in r²SCAN is typically 20 to 30% too narrow, by our tests."], "caution": "Some of these results are doubtful; see the notes after them.", "structure": {"cell": {"a": 3.45, "b": 6.372, "c": 9.965, "alpha": 105.72, "beta": 90.78, "gamma": 91.82}, "sites": [["Cd", "2i", 0.2257, 0.3473, 0.0924], ["Cd", "2i", 0.2495, 0.7764, 0.6255], ["B", "2i", 0.3227, 0.8745, 0.1813], ["B", "2i", 0.3284, 0.3274, 0.656], ["O", "2i", 0.2007, 0.0802, 0.1981], ["O", "2i", 0.2569, 0.2922, 0.5177], ["O", "2i", 0.2713, 0.705, 0.0645], ["O", "2i", 0.2737, 0.524, 0.7495], ["O", "2i", 0.4767, 0.1527, 0.6999]], "relaxed_in": "r²SCAN", "starting_structure": "a measured one from the Crystallography Open Database"}, "values": {"host_band_gap_eV": 4.36, "stable_charges": [1, -1], "transition_levels": [{"charges": "+1/-1", "above_valence_band_eV": 3.84, "below_conduction_band_eV": 0.51}]}, "ground_state": {"method": "r²SCAN", "program": "our DFT code", "energy_above_hull_meV_per_atom": 0, "magnetic_order": "none"}, "notes_on_the_results": {"notes": ["VASP then ran HSE06 on four of the defect's structures and on the perfect cell, with the atoms held. Those are the states that were stable in r²SCAN or might become so, and the hybrid hasn't tested any other charge. The valence-band top is the perfect cell's highest level, moved by r²SCAN's step from its k-point to the true top, and the gap of 4.4 eV is HSE06's by our DFT code.", "As the Fermi level rises through the gap, the defect's charge goes from +1 to −1. (+1/−1) lies 3.84 eV above the valence-band top and 0.51 eV below the conduction-band bottom. It takes more than one electron at once (negative U), and there the charge 0 lies 0.44 eV higher by a hydrogen-like estimate.", "Counting from the valence-band top, the study from r²SCAN's energies, in the same gap, has (+1/−1) at 3.78 eV.", "At a charge of +1, it has 1 O at 1.00 Å. At a charge of −1, it has 1 B at 1.26 Å.", "HSE06 often makes so wide a gap too narrow, by a few tenths of an eV or, in the widest, by over 2 eV, so levels may lie further from one edge or both than is given, and one just inside the true gap may be missed."]}, "run_times": {"this_property": ["Our DFT code, r²SCAN single point (18 atoms, 48 k-points): 14 s on 4 vCPUs (Intel Xeon 6975P-C).", "Our DFT code, HSE06 single point with band energies (18 atoms, 30 k-points, bands at 1 k-point): 91 s on 16 vCPUs (Intel Xeon).", "Our DFT code, r²SCAN single point with band energies (18 atoms, 96 k-points, bands at 4 k-points): 32 s on 4 vCPUs (Intel Xeon 6975P-C).", "Our DFT code, r²SCAN DFPT Γ-point phonons, permittivity and Born charges with their ground state (18 atoms, 48 k-points, further k-points of its own for the field's response): 6 s on one H100 GPU.", "pydefect, finite-size charge corrections, 16 runs: 2 to 6 s each on 4 vCPUs, summing to 46 s.", "Its runs, timed or not, include those on the perfect crystal, and the semilocal search for the defect's structures."]}}